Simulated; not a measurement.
{"formula": "NbNiS2", "space_group": "P2_1/c", "property": "relaxed structure and formation energy", "method": {"name": "r²SCAN+rVV10", "program": "dft", "known_error": "On layered crystals in our tests, it missed measured formation enthalpies by 0.08 eV per atom and volumes by 1.9% on average. Its competing phases and elements may have used any of our builds. Put on one zero, their energies agreed within 0.13 meV per atom in nine of ten, but about one magnetic run in fifty ended in another state."}, "notes": ["A learned potential took the relaxation's first steps, and DFT finished it. No distortion of lower symmetry was looked for, except any that an order of spins or orbitals brings, so the crystal may be unstable against one.", "The hull is built from a list of measured and predicted phases of these elements, in the same method. Most of those were relaxed by a learned potential and then loosely by DFT, which in a few left the potential's cell as it was.", "In our tests the cohesive energies of 22 transition metals missed by 0.4 eV per atom on average, and a compound carries its elements' errors in proportion.", "A label such as S1 counts that element's sites, in the structure's order.", "The formation energy is relative to ferromagnetic fcc Ni, bcc Nb and orthorhombic S₈.", "Our list of phases has no other structure of this formula, so none was compared."], "caution": "Some of these results are doubtful; see the notes after them.", "values": {"formation_energy_eV_per_atom": -0.855, "energy_above_hull_meV_per_atom": 167, "cohesive_energy_eV_per_atom": 5.31, "band_gap_eV": 0.0, "states_at_fermi_level_per_eV_per_atom": 0.16, "unenhanced_sommerfeld_coefficient_mJ_per_K2_per_mol_of_atoms": 0.39, "density_g_per_cm3": 5.16, "volume_Å3_per_atom": 17.37, "magnetic_order": "none", "dimensions_of_bonding": 2, "is_polar": false, "nearest_neighbours_Å": {"Ni–S": 2.26, "Nb–S": 2.42}, "neighbours": {"Ni": "4 S at 2.26 to 2.30 Å, 1 Ni at 2.46 Å and 4 Nb at 2.66 to 2.80 Å [NiS₄ tetrahedron, angles 99 to 115°]", "Nb": "5 S at 2.42 to 2.68 Å, 4 Ni at 2.66 to 2.80 Å and 3 Nb (1 at 2.96 and 2 at 3.12 Å) [1 more S at 3.40 Å]", "S1": "2 Ni at 2.27 and 2.30 Å and 3 Nb (1 at 2.42, 1 at 2.49 and 1 at 2.68 Å)", "S2": "2 Ni at 2.26 and 2.28 Å and 2 Nb at 2.47 and 2.53 Å"}, "lowest_mixture_of_other_formulas": [{"formula": "Nb2NiS4", "space_group": "Pnnm", "share_of_atoms": 0.875, "formation_energy_eV_per_atom": -1.168, "structure_is_by_analogy": true}, {"formula": "Ni", "share_of_atoms": 0.125}], "energy_above_that_mixture_meV_per_atom": 167}, "structure": {"cell": {"a": 7.308, "b": 5.907, "c": 7.641, "beta": 122.61}, "sites": [["Ni", "4e", 0.1499, 0.1372, 0.0787], ["Nb", "4e", 0.0341, 0.5241, 0.2084], ["S", "4e", 0.2007, 0.7464, 0.5687], ["S", "4e", 0.3156, 0.2365, 0.416]], "relaxed_in": "r²SCAN+rVV10", "before_relaxation": {"source": "a calculated one from the Alexandria database", "space_group": "P2_1/c", "cell": {"a": 7.718, "b": 5.963, "c": 7.724, "beta": 119.92}, "sites": [["Ni", "4e", 0.138, 0.1391, 0.0705], ["Nb", "4e", 0.0325, 0.5249, 0.2067], ["S", "4e", 0.1862, 0.7472, 0.5567], ["S", "4e", 0.2918, 0.2353, 0.3993]]}}, "notes_on_the_results": {"notes": ["The states at the Fermi level are averaged over about 0.1 eV. Its bands overlap so little that this average may be what gives it most of them, so they and the Sommerfeld coefficient are only rough.", "Through its 4 S, Ni shares edges with 1 Ni and 4 Nb, and corners with 2 Ni (Ni–S–Ni 126°) and 2 Nb. Through its 5 S, Nb shares edges with 4 Ni and 3 Nb, and corners with 2 Ni and 2 Nb (Nb–S–Nb 132°).", "The strongest bonds, judged by their lengths, form layers, and the shortest contact between those is S–S at 3.48 Å.", "No lower state came from starting with parallel or opposed spins.", "It has no gap, as the valence and conduction bands overlap, by at least 0.07 eV.", "Its bands, in r²SCAN+rVV10, touch or overlap only slightly, and that functional can close a real gap."]}, "run_times": {"relaxation_and_ground_state": ["The learned potential PET-OMat, first guess at the structure, which DFT may not use (16 atoms): 11 s on 4 vCPUs (AMD EPYC).", "r²SCAN+rVV10 single point (16 atoms, 36 k-points, spin-polarised): 31 s on 4 vCPUs (Intel Xeon).", "r²SCAN+rVV10 single point, 15 runs (light settings): from 5 s (16 atoms, 120 k-points) to 35 s (32 atoms, 60 k-points, spin-polarised) on 16 vCPUs, summing to 4.9 min.", "r²SCAN+rVV10 relaxation, 3 runs (16 atoms): from 19 s (64 k-points, 9 steps) to 20 s (320 k-points, 2 steps) on 16 vCPUs (Intel Xeon), summing to 59 s.", "r²SCAN+rVV10 single point with band energies, 3 runs (16 atoms, 160 k-points): from 8 s (bands at 27 k-points) to 27 s (bands at 246 k-points) on 16 vCPUs, summing to 45 s.", "Together these used 1.8 vCPU-hours."]}}